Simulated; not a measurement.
{"formula": "MgZnSn2As4", "space_group": "I-4", "property": "Seebeck coefficient against doping and temperature", "of": {"carriers": "electrons"}, "method": {"name": "Boltzmann equation at a constant relaxation time, on HSE06's bands with spin–orbit coupling, as our own script fitted them to its levels and r²SCAN's", "program": "The DFT code and BoltzTraP2 26.3.1", "known_error": "In our tests on 16 doped crystals with gaps under 1 eV in r²SCAN, it missed 66 measured coefficients by 20 μV/K in the median, and nine in ten by under 70."}, "notes": ["BoltzTraP2 interpolated the bands from 203 k-points that symmetry leaves distinct, and misses further points near the edges by about 1 meV.", "Each mass is that of one parabolic band with as many electrons and the same conductivity or Seebeck coefficient.", "The values without an axis are for grains of all orientations side by side.", "While one sign of carrier conducts, the coefficient depends on how the relaxation time changes with energy, and not on its length. The second set of values has scattering in proportion to the density of states, which in doped crystals missed measurements by more, nearly always falling short, and sometimes had the wrong sign.", "Doping only moves the Fermi level in the static crystal's bands, which is crude at 10²¹ per cm³. Phonon drag and polarons are left out, and whether the crystal can be so doped or so heated isn't calculated."], "caution": "Some of these results are doubtful; see the notes after them.", "structure": {"cell": {"a": 5.942, "c": 11.848}, "sites": [["Mg", "2a", 0, 0, 0], ["Zn", "2c", 0, 0.5, 0.25], ["Sn", "2b", 0, 0, 0.5], ["Sn", "2d", 0, 0.5, 0.75], ["As", "8g", 0.2376, 0.2593, 0.1288]], "relaxed_in": "r²SCAN+rVV10", "starting_structure": "a calculated one from the Open Quantum Materials Database"}, "values": {"net_doping_per_cm3": [1e+18, 1e+19, 1e+20, 1e+21], "seebeck_coefficient_microvolt_per_K": {"300 K": [-167, -52, -48, null], "600 K": [-257, -109, -89, null], "900 K": [-335, -177, -127, null]}, "seebeck_coefficient_with_scattering_by_density_of_states_microvolt_per_K": {"300 K": [-118, -17, 17, null], "600 K": [-192, -42, 43, null], "900 K": [-247, -76, 35, null]}, "seebeck_coefficient_by_axis_microvolt_per_K": {"a": {"300 K": [-168, -52, -51, null], "600 K": [-258, -110, -93, null], "900 K": [-338, -181, -134, null]}, "c": {"300 K": [-167, -51, -43, null], "600 K": [-256, -106, -77, null], "900 K": [-330, -169, -109, null]}}, "conductivity_over_relaxation_time_1e18_per_ohm_m_s": {"300 K": [0.35, 2.7, 14, null], "600 K": [0.31, 2.5, 14, null], "900 K": [0.26, 2.2, 13, null]}, "conductivity_over_relaxation_time_by_axis_1e18_per_ohm_m_s": {"a": {"300 K": [0.35, 2.7, 15, null], "600 K": [0.31, 2.6, 14, null], "900 K": [0.26, 2.2, 14, null]}, "c": {"300 K": [0.34, 2.6, 13, null], "600 K": [0.3, 2.4, 12, null], "900 K": [0.25, 2.1, 11, null]}}, "undoped_seebeck_coefficient_microvolt_per_K": {"600 K": -551, "900 K": -354}, "undoped_seebeck_coefficient_with_scattering_by_density_of_states_microvolt_per_K": {"600 K": -766, "900 K": -502}, "undoped_seebeck_coefficient_by_axis_microvolt_per_K": {"a": {"600 K": -555, "900 K": -360}, "c": {"600 K": -542, "900 K": -342}}, "undoped_conductivity_over_relaxation_time_1e18_per_ohm_m_s": {"600 K": 0.00038, "900 K": 0.014}, "undoped_conductivity_over_relaxation_time_by_axis_1e18_per_ohm_m_s": {"a": {"600 K": 0.00039, "900 K": 0.015}, "c": {"600 K": 0.00038, "900 K": 0.014}}, "undoped_carriers_of_each_sign_per_cm3": {"600 K": 1000000000000000.0, "900 K": 4.6e+16}, "fermi_level_above_the_conduction_band_bottom_eV": {"300 K": [0.04, 0.2, 0.48, null], "600 K": [-0.01, 0.18, 0.46, null], "900 K": [-0.09, 0.13, 0.42, null]}, "conductivity_mass_in_electron_masses": {"300 K": [0.08, 0.1, 0.2, null], "600 K": [0.091, 0.11, 0.21, null], "900 K": [0.11, 0.13, 0.22, null]}, "seebeck_mass_in_electron_masses": {"300 K": [0.072, 0.082, 0.35, null], "600 K": [0.078, 0.093, 0.34, null], "900 K": [0.097, 0.12, 0.35, null]}, "highest_power_factor_over_relaxation_time_1e10_W_per_m_K2_s": {"300 K": 3.5, "600 K": 12, "900 K": 26}, "doping_at_that_power_factor_per_cm3": {"300 K": 1e+20, "600 K": 1e+20, "900 K": 2e+20}, "seebeck_coefficient_at_that_power_factor_microvolt_per_K": {"300 K": -47, "600 K": -84, "900 K": -115}, "with_a_coefficient_of_at_least_100_microvolt_per_K": {"highest_power_factor_over_relaxation_time_1e10_W_per_m_K2_s": {"300 K": 1.0, "600 K": 3.1}, "doping_at_that_power_factor_per_cm3": {"300 K": 2e+18, "600 K": 1e+19}, "seebeck_coefficient_at_that_power_factor_microvolt_per_K": {"300 K": -134, "600 K": -100}}, "gap_of_these_bands_eV": 0.93}, "ground_state": {"method": "r²SCAN+rVV10", "program": "dft", "energy_above_hull_meV_per_atom": 8, "magnetic_order": "none"}, "notes_on_the_results": {"notes": ["The bands are r²SCAN's, corrected by a fit to HSE06's own levels at 41 k-points. Near the edges the fit misses a point that is left out of it by about 1 meV, on average.", "The bands have a gap of 0.93 eV, against a gap of 0.57 eV in r²SCAN with spin–orbit coupling. HSE06 was made self-consistent on a thin k-mesh, which can widen a narrow gap by about 0.05 eV.", "Within 0.3 eV of their bottom, the conduction bands have minima at Γ (one valley).", "The undoped values hang on the gap, and the coefficient above all on the assumption that electrons and holes have the same relaxation time. At 600 and 900 K they hold only for a perfect crystal, since a real one's defects can outnumber so few carriers. At 600 K the coefficient can be tens of μV/K off, since the sums count no state over 18 kT from the Fermi level. At 300 K the gap is too wide for the sums to give them.", "A null Seebeck coefficient at one doping is where the Fermi level would lie over 0.5 eV beyond the gap, which wasn't calculated.", "The highest power factor is sought among the dopings of 10¹⁷ to 10²¹ per cm³ that give the coefficient the carriers' own sign, and leave the Fermi level within 0.5 eV of the gap. At 300, 600 and 900 K it is still rising at one of those limits. At 300 and 600 K its coefficient is under 100 μV/K in size, so the carriers' own conduction of heat would leave a poor thermoelectric.", "The remaining notes are on the crystal's structure and ground state.", "At its size, the gap in r²SCAN+rVV10 is typically 20 to 40% too narrow, by our tests, and can be under half the real one."]}, "run_times": {"this_property": ["r²SCAN single point, 2 runs (8 atoms): 8 s (4×4×4 k-mesh) and 13 s (200 k-points) on 4 vCPUs.", "r²SCAN single point with band energies, 2 runs (8 atoms, 128 k-points): 11 s (bands at 3 k-points) and 29 s (bands at 97 k-points) on 4 vCPUs (AMD EPYC).", "r²SCAN+SOC single point with band energies, 5 runs (8 atoms, 5×5×5 k-mesh): from 12 s (bands at 5 k-points) to 38 s (bands at 91 k-points) on 16 vCPUs (AMD EPYC), summing to 2.1 min.", "Gaussian-process model of a hybrid's correction to the bands, 3 runs: 1 s each on 4 vCPUs (AMD EPYC), summing to 3 s.", "HSE06+SOC single point with band energies, 2 runs (8 atoms, 16 k-points, light settings): 3.4 min (bands at 16 k-points) and 4.1 min (bands at 20 k-points) on 16 vCPUs (AMD EPYC).", "BoltzTraP2, band interpolation and Boltzmann transport (8 atoms, 14 bands, 203 irreducible k-points): 11 s on 4 vCPUs (AMD EPYC).", "BoltzTraP2, band interpolation and search for valleys (8 atoms, 14 bands, 203 irreducible k-points): 10 s on 4 vCPUs (AMD EPYC).", "Together these used 2.7 vCPU-hours."]}}